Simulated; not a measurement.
{"property": "capture of carriers at a defect's level", "host": "monoclinic HfO₂", "formula": "HfO2", "space_group": "P2_1/c", "defect": "a vacancy of Hf next to an interstitial H", "symbol": "v_Hf–H_i", "level": "(+1/0)", "method": "Every value is calculated by DFT, and not measured, in our plane-wave PAW DFT code. Each is under its method's name: the screened hybrid HSE06; DD-r²SCAN, which is r²SCAN with a share of 1/ε∞ = 0.22 of unscreened exact exchange; the middle-range hybrid HISS; or plain r²SCAN, whose gap is too narrow. The cell has 144 sites, on r²SCAN's lattice, with one mean-value k-point and smooth cutoffs centred on 510 eV (HSE06 and HISS) and 540 eV (DD-r²SCAN and r²SCAN). Each charge's start came from a search of many sites, shapes and spins in r²SCAN and HSE06, on an earlier build. HSE06 relaxed those starts. To find two states that a downhill path joins, one charge's structure is then given the other charge and relaxed. Each method relaxed both states at those spins, and followed each along the line through the minima, with closed shells kept unpolarised. Lower electronic states were searched for at both minima's structures, and not at the other points. The points take a looser SCF tolerance than the default, which moved a test's energy by under 0.2 meV. Where the carrier leaves its orbital on the defect, the difference of the two curves is extended as a straight line. Levels have Kumagai and Oba's correction (Phys. Rev. B 89, 195205), and count from that method's own band edges. The ions beyond the cell are added, as a second vibration that a point charge displaces, to the relaxation energies, Huang–Rhys factors, light, barriers and cross-sections. Cross-sections follow Alkauskas, Yan and Van de Walle (Phys. Rev. B 90, 075202), on each method's anharmonic curves. All take HSE06's electron–phonon coupling with the bands within 26 meV of the edge, uncorrected for the cell's charge, and a point charge's Sommerfeld factor at HSE06's harmonic mean mass. That analysis is by our own code. There is no spin–orbit coupling, dispersion term, vibrational entropy or narrowing of the gap by vibrations.", "lab_check": {"result": "This kind missed most of the marks that were set before it was compared with measurements. Only its levels passed. The figures are HSE06's, mostly for Si, Ge and GaN, and no gate oxide or silicon nitride was checked.", "levels": "Passed in HSE06 and DD-r²SCAN, and missed in the other two. 55 of 57 were found, and missed by 0.13 eV on average (10% of the gap), and by up to 0.67. DD-r²SCAN's missed by 0.13, HISS's by 0.18 and r²SCAN's by 0.28. Differences within a host missed by 0.14 eV, which is 90% of their mean size, though those over 0.2 eV had the right sign in 93% of pairs. The only three in oxides (Ga₂O₃ and ZnO) were all about 0.4 eV too shallow (34 to 71% of their depth). HSE06's gaps of GaN and AlN are 8% too narrow, and the other hybrids' 5 to 16% too wide. Oxides' gaps may be further off.", "relaxation_energies": "Missed. 20 were too large by 0.17 eV on average (53% of the measured mean), as an offset and not a factor, and the other hybrids' were larger still. In GaN about 0.07 eV of that comes from how the measured ones are defined. Changes within a host were good to 28%, and those over 0.1 eV had the right sign in 96% of pairs. Ten phonon energies were 37% too low, largely as they leave out the ions beyond the cell.", "light": "Missed. All 16 energies were too low, by 0.45 eV on average (17%; DD-r²SCAN's missed by 12% and HISS's by 11%) and by up to 1.3 in ZnO, though changes over 0.2 eV within a host all had the right sign. Ten widths in GaN were within 11% on average, but their order was unreliable.", "cross_sections": "Missed badly. 30 of 44 got a value. The 16 that release under three times their relaxation energy were off by a median factor of 10, and by up to 10⁵. The other 14 were off by a median factor of about 6,000, and by up to 10¹⁰ or more, nearly all too low, as were all 7 at attractive centres.", "barriers": "Missed. The cross-sections' own had a value for only 11, which missed by 0.02 eV on average, or as much as their size. Of the 16 classical barriers on the curves, 8 were under 0.1 eV, and the rest were 0.12 to 2.3 eV. So a high barrier or a small cross-section here doesn't show that the real capture is slow."}, "known_error": "A random sample, of 69 levels of 25 defects, was repeated in HSE06 in a cell about twice as large, at one k-point. In gaps over 2 eV the levels moved by 0.3% of the gap on average, the relaxation energies by 1.5% of their mean and the barriers by 5% of theirs. In narrower gaps those were 1.3%, 7% and 27%, the last mostly in a few cases. Cross-sections typically moved under twofold, but at worst by over 10⁵ (in Ge). By the later, fuller set of those repeats, about one in nine distances between the minima, and one in seven Huang–Rhys factors, moved by 10% or more. Searching 26 crossings in all coordinates changed their barriers by about 20% of their mean, and lowered 5 by over 0.1 eV. In a small cell, VASP's HSE06 repeated 172 sums of the two relaxation energies to 0.3% of their mean in the wider gaps, and to 0.5% in the narrower. In one more it ended in another electronic state, and was 55% higher. A barrier that rests on an extended curve is rough. Searching 61 defects again, with three times the random moves, found a lower state at 7 of their 183 stable charges (4%).", "definitions": "Q is the mass-weighted distance along the straight line from the higher charge's minimum (x = 0) to the lower's (x = 1). A charge's relaxation energy is its energy at the other's structure above its own minimum. Its phonon energy is from the cell's curvature along Q about that minimum, and its Huang–Rhys factor counts the phonons in its relaxation. A barrier on the curves is the least classical energy at which the two states meet, with the carrier at its band's edge. Tunnelling or a crossing off the line can make a real activation energy far lower, and a repulsive centre's field adds to it. Marcus's is (released − λ)²/4λ, for the mean relaxation energy λ, where the two are within twofold. A capture is inverted if it releases more than the final charge's relaxation energy. Light's energies are vertical ones, between the level and that band's edge. They're given where they lie in the gap and both charges keep the carrier on the defect, and don't show that it glows. A width is at half height, for a Gaussian. It takes one vibration along the line for all those in the cell, and so is narrower than they would give wherever soft and stiff ones both take part. A cross-section is for direct capture by many phonons alone, into one final structure, and is the coefficient over √(3kT/m), with the density-of-states mass. It leaves out capture through excited or hydrogen-like states, other vibrations, Auger capture and light, so a real one can be far larger. The carrier is taken to be in its band, though many oxides trap holes by themselves. A host's atom between the sites, with an empty site beside it, has sometimes just swung aside by about 1 Å, with its bonds whole. A small v is a vacancy.", "notes_with_values_in_HSE06_unless_they_name_another_method": ["In this host HSE06 traps a hole with no defect, about 0.11 eV from its band's edge. So a defect binds one only by as much as its level is deeper than that.", "Some of these results are doubtful; see the notes after them."], "band_gap_eV": {"HSE06": 5.72, "DD-r²SCAN": 6.58, "HISS": 6.58, "r²SCAN": 4.59}, "level_above_valence_band_eV": {"HSE06": 0.21, "DD-r²SCAN": 0.66, "HISS": 0.68}, "distance_between_the_minima_u½Å": {"HSE06": 3.18, "DD-r²SCAN": 3.46, "HISS": 3.65}, "longest_move_of_an_atom_Å": {"HSE06": 0.14, "DD-r²SCAN": 0.15, "HISS": 0.16}, "part_of_each_relaxation_energy_from_ions_beyond_the_cell_eV": 0.28, "states": [{"charge": 1, "net_spin_μB": 0, "structure_in_HSE06": "One O lies between the sites, with 1 O at 1.29 Å and 1 Hf at 2.33 Å. One H lies between the sites, with 1 O at 0.97 Å. A 7-fold site of Hf is empty, 2.04 Å from the O and 1.32 Å from the H. A 3-fold site of O is empty, 1.05 Å from the O and 2.65 Å from the H. The two empty sites are 2.04 Å apart. Those two atoms are 2.76 Å apart.", "relaxation_is_a_rough_one_from_an_extended_curve_in": "HSE06, DD-r²SCAN and HISS", "relaxation_energy_eV": {"HSE06": 0.9, "DD-r²SCAN": 1.13, "HISS": 1.27}, "phonon_energy_meV": {"HSE06": 24, "DD-r²SCAN": 25, "HISS": 26}, "Huang_Rhys_factor": {"HSE06": 29.0, "DD-r²SCAN": 38.0, "HISS": 42.0}}, {"charge": 0, "net_spin_μB": 1, "structure_in_HSE06": "One O lies between the sites, with 1 O at 1.30 Å and 2 Hf at 2.37 to 2.89 Å. One H lies between the sites, with 1 O at 0.97 Å. A 7-fold site of Hf is empty, 1.90 Å from the O and 1.32 Å from the H. A 3-fold site of O is empty, 1.03 Å from the O and 2.65 Å from the H. The two empty sites are 2.04 Å apart. Those two atoms are 2.64 Å apart.", "relaxation_energy_eV": {"HSE06": 1.13, "DD-r²SCAN": 1.25, "HISS": 1.39}, "phonon_energy_meV": {"HSE06": 27, "DD-r²SCAN": 27, "HISS": 28}, "Huang_Rhys_factor": {"HSE06": 34.0, "DD-r²SCAN": 39.0, "HISS": 43.0}}], "electron_capture": {"reaction": "v_Hf–H_i(+1) + e⁻ → v_Hf–H_i(0)", "centre": "attractive", "energy_released_eV": {"HSE06": 5.51, "DD-r²SCAN": 5.92, "HISS": 5.9}, "barrier_rests_on_an_extended_curve_in": "HISS", "barrier_on_the_curves_eV": {"HSE06": "over 2.5", "DD-r²SCAN": "over 2.5", "HISS": "over 2.5"}, "Marcus's_barrier_eV": {"HSE06": "over 2.5", "DD-r²SCAN": "over 2.5", "HISS": "over 2.5"}, "emitted_light_eV": {"HSE06": 4.38, "DD-r²SCAN": 4.66, "HISS": 4.51}, "its_width_at_0_K_eV": {"HSE06": 0.51, "DD-r²SCAN": 0.51, "HISS": 0.53}, "doubts_on_the_cross_section": "In HSE06 the capture releases over three times its relaxation energy, where one vibration gives far too little, and other routes usually take over. An attractive centre often captures much faster through its hydrogen-like states.", "direct_multiphonon_cross_section_at_300_K_cm²": {"HSE06": "under 1e-24", "DD-r²SCAN": "under 1e-24", "HISS": "under 1e-24"}, "in_HSE06": {"coupling_eV_per_u½Å": 0.0088, "coupling_taken_at": "v_Hf–H_i(+1)", "Sommerfeld_factor_at_300_K": 10.0}}, "hole_capture": {"reaction": "v_Hf–H_i(0) + h⁺ → v_Hf–H_i(+1)", "centre": "neutral", "energy_released_eV": {"HSE06": 0.21, "DD-r²SCAN": 0.66, "HISS": 0.68}, "barrier_rests_on_an_extended_curve_in": "HSE06, DD-r²SCAN and HISS", "barrier_on_the_curves_eV": {"DD-r²SCAN": 0.05, "HISS": 0.08}, "Marcus's_barrier_eV": {"HSE06": 0.16, "DD-r²SCAN": 0.06, "HISS": 0.08}, "absorbed_light_that_frees_the_carrier_eV": {"HSE06": 1.34, "DD-r²SCAN": 1.92, "HISS": 2.06}, "doubts_on_the_cross_section": "A value over 1.4e-14 cm² passes what s-wave scattering allows at 300 K, so it only shows that the capture is very fast.", "direct_multiphonon_cross_section_at_300_K_cm²": {"HSE06": 4.7e-16, "DD-r²SCAN": 2e-14, "HISS": 8.3e-15}, "its_range_among_the_hybrids_in_decades": 1.6, "in_HSE06": {"coupling_eV_per_u½Å": 0.059, "coupling_taken_at": "v_Hf–H_i(+1)", "Sommerfeld_factor_at_300_K": 1.0, "coefficient_at_300_K_cm³_per_s": 3.1e-09, "cross_section_cm²": {"150 K": 4.3e-17, "450 K": 1.4e-15}, "its_activation_energy_near_300_K_eV": 0.08}}, "agreement_between_methods": {"the_level_lies": {"in the gap's lower half": "HSE06, DD-r²SCAN and HISS"}, "the_lower_barrier_on_the_curves_is": {"the hole's": "HSE06, DD-r²SCAN and HISS"}, "the_electron's_capture_is": {"inverted": "HSE06, DD-r²SCAN and HISS"}, "the_hole's_capture_is": {"not inverted": "HSE06, DD-r²SCAN and HISS"}, "range_of_λ_among_the_hybrids_as_percent_of_its_mean": 26}, "atoms_in_HSE06": {"orbital_that_takes_the_carrier": "By Löwdin's projections at x = 0.5 and one k-point, which can make like atoms differ, it has 49% on O8 (mostly p), 11% on O12 (mostly p), 6% on O1 (mostly p) and 6% on O13 (mostly p), and 7% on the half of the atoms that is furthest from the defect.", "bonds_and_near_distances_that_change_most_Å_from_+1_to_0": ["O1–O8 2.39 → 2.61", "O3–O8 3.19 → 3.37", "Hf1–O8 2.186 → 2.048", "O7–O1 4.141 → 4.023", "O4–O1 4.134 → 4.018", "Hf1–O11 2.109 → 2.220", "Hf4–O8 2.184 → 2.082", "Hf5–O8 2.230 → 2.128", "O1–O2 2.876 → 2.793", "Hf4–O15 2.085 → 2.162", "Hf4–O14 2.183 → 2.257"], "shortest_distances_between_a_vacancy's_neighbours_Å": ["O–O 1.29 → 1.30 (2.79 in the perfect crystal)", "O–O 2.61 → 2.59 (2.57 in the perfect crystal)", "O–O 2.71 → 2.70 (2.53 in the perfect crystal)", "O–O 2.78 → 2.78 (2.57 in the perfect crystal)", "O–O 2.81 → 2.81 (2.65 in the perfect crystal)", "O–O 2.88 → 2.79 (2.83 in the perfect crystal)"], "columns": "atom | place at x = 0, in Å from the defect's middle | move to x = 1, in Å | moments at x = 0 and 1, in μB | Bader charges likewise", "nearest_atoms": ["O1 | 0.30 -1.16 0.42 | -0.06 0.12 0.00 | -0.38 0.50 | -0.35 -0.36", "H1 | 0.07 1.57 0.09 | 0.00 0.00 -0.01 | 0.00 0.00 | 0.64 0.64", "O2 | 0.99 1.63 0.38 | -0.01 0.02 0.00 | -0.01 0.01 | -1.33 -1.33", "O3 | 0.24 -0.57 1.56 | -0.03 0.07 0.04 | -0.42 0.40 | -0.41 -0.47", "O4 | -1.46 2.12 -1.40 | 0.00 0.01 0.00 | 0.00 0.00 | -1.35 -1.36", "Hf1 | 2.34 -2.01 -0.33 | -0.09 -0.08 0.05 | -0.01 0.01 | 2.75 2.74", "Hf2 | -0.44 -1.66 -2.61 | 0.00 0.00 -0.01 | 0.00 0.00 | 2.74 2.74", "O5 | -1.87 -0.62 -1.62 | -0.01 0.01 -0.01 | -0.01 0.01 | -1.35 -1.36", "O6 | 1.32 -2.61 -2.02 | 0.00 0.02 -0.05 | 0.03 0.00 | -1.36 -1.38", "O7 | -1.95 2.18 1.37 | -0.01 0.01 0.00 | 0.00 0.00 | -1.35 -1.36", "O8 | 0.89 -3.47 0.41 | 0.09 -0.07 -0.02 | 0.68 0.04 | -0.89 -1.34", "O9 | -2.45 -0.70 1.28 | -0.02 0.01 0.00 | 0.00 0.00 | -1.36 -1.36", "Hf3 | 2.16 3.21 -0.38 | 0.00 0.00 -0.01 | 0.00 0.00 | 2.78 2.77", "O10 | 2.85 -0.53 1.06 | -0.02 -0.03 0.01 | 0.00 0.00 | -1.40 -1.40", "O11 | 3.20 -0.50 -1.53 | -0.01 0.00 0.01 | 0.00 0.00 | -1.41 -1.42", "O12 | 0.47 -2.74 2.95 | 0.00 0.01 0.05 | 0.06 0.01 | -1.32 -1.36", "Hf4 | -0.90 -4.69 0.10 | 0.12 0.05 0.00 | 0.00 0.00 | 2.76 2.78", "Hf5 | 1.69 -4.25 2.34 | -0.02 0.04 -0.05 | 0.00 0.00 | 2.77 2.77", "O13 | 0.45 -6.03 -0.64 | -0.03 -0.10 0.01 | 0.04 0.00 | -1.34 -1.36", "O14 | -1.93 -5.70 -1.53 | 0.02 0.02 -0.01 | 0.00 0.00 | -1.41 -1.41", "O15 | -2.37 -5.80 1.08 | 0.04 0.02 0.00 | 0.00 0.00 | -1.40 -1.41"]}, "curves_in_HSE06": {"columns": "x | Q in u½Å | the cell's energy in eV above its own minimum, of v_Hf–H_i(+1) | of v_Hf–H_i(0). Brackets mark a point that the curve leaves out, as one charge's electrons are changing their state there or before it, and a dash one that wasn't obtained.", "points": ["-1.83 | -5.80 | 2.598 | 6.060", "-1.35 | -4.28 | 1.402 | 4.262", "-0.90 | -2.85 | 0.608 | 2.853", "-0.47 | -1.49 | 0.162 | 1.762", "0.00 | 0.00 | 0.000 | 0.845", "0.25 | 0.79 | 0.041 | 0.484", "0.50 | 1.59 | 0.150 | 0.219", "0.75 | 2.38 | (0.246) | 0.056", "1.00 | 3.18 | (0.220) | 0.000", "1.40 | 4.44 | (0.347) | 0.147", "1.80 | 5.73 | (0.780) | 0.609", "2.20 | 7.01 | (1.547) | 1.409", "2.62 | 8.33 | (2.712) | 2.609"]}, "host_crystal": {"primitive_cell_Å": ["5.1136 0.0000 -0.0068", "0.0000 5.1816 0.0000", "-0.8647 0.0000 5.2237"], "supercell_matrix": [[-1, 2, -1], [1, 2, 1], [2, -1, -1]], "nearest_image_Å": 12.4, "means_over_directions_in_r²SCAN": {"optical_permittivity": 4.55, "static_permittivity": 17.6, "mean_longitudinal_optical_phonon_meV": 83}, "masses_of_one_band_and_valley_in_HSE06": {"electron": {"density_of_states": 1.6, "harmonic_mean": 1.3}, "hole": {"density_of_states": 3.1, "harmonic_mean": 2.7}}}, "notes_on_the_results": {"notes_with_values_in_HSE06_unless_they_name_another_method": ["This v_Hf–H_i(+1) lies 0.93 eV above the lowest that was found at that charge, and so is metastable. The level between the two charges' lowest states is at 1.14 eV from the valence band's edge.", "v_Hf–H_i(+1) has opposed moments, and may be a broken-symmetry stand-in for its true spin state.", "In HISS v_Hf–H_i(0) changes its electronic state on the way to the conduction band, probably as its remaining hole hops to the carrier's atom. Its curve is extended from before that change.", "In r²SCAN a carrier spread over the cell on relaxing, so there are no values.", "With no defect, this host traps two holes in HSE06 as an O–O bond, and this level is little deeper than that, if at all. "]}, "run_times": ["HSE06 relaxation and search for lower electronic states in our DFT code, 4 runs (144 atoms): 30 to 123 s each on one H100.", "HSE06 in our DFT code: both charges' relaxations, the points of both curves, and the searches for lower electronic states (144 atoms): 322 s on one H100.", "HSE06 relaxation of the perfect supercell, and band edges in the primitive cell, in our DFT code (144 atoms): 19 s on one H200.", "HSE06 electron–phonon couplings with the band edges in our DFT code (144 atoms): 132 s on one H100.", "DD-r²SCAN in our DFT code: both charges' relaxations, the points of both curves, and the searches for lower electronic states (144 atoms): 425 s on one H100.", "DD-r²SCAN relaxation of the perfect supercell, and band edges in the primitive cell, in our DFT code (144 atoms): 17 s on one H200.", "HISS in our DFT code: both charges' relaxations, the points of both curves, and the searches for lower electronic states (144 atoms): 408 s on one H100.", "HISS relaxation of the perfect supercell, and band edges in the primitive cell, in our DFT code (144 atoms): 49 s on one H200.", "r²SCAN in our DFT code: both charges' relaxations, the points of both curves, and the searches for lower electronic states (144 atoms): 1,481 s on 32 vCPUs (AMD EPYC 9755).", "r²SCAN relaxation of the perfect supercell, and band edges in the primitive cell, in our DFT code (144 atoms): 20 s on 32 vCPUs (AMD EPYC)."]}